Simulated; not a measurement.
{"formula": "YbReO3", "space_group": "Pnma", "property": "effective masses", "method": {"name": "r²SCAN without spin–orbit coupling or phonons, as the bare bands' conductivity masses, averaged over each edge's carriers at 300 K", "program": "The DFT code and BoltzTraP2 26.3.1", "known_error": "We have no test on magnets or on bands as narrow as its holes', whose masses depend strongly on the functional, and whose real carriers often hop as small polarons."}, "notes": ["A carrier's mass is the harmonic mean over directions.", "The distance to the next band is the least at one k-point, among the states within 0.1 eV of the edge.", "The moments are held in their order, which a real crystal may have lost at 300 K. Another order, even of nearly the same energy, can halve or double a heavy mass.", "Values are capped at 50 mₑ. A heavier mass is only rough, and the interpolation's noise can make it far too light.", "r²SCAN puts ytterbium's filled 4f states too high, so the holes here may be theirs where a real crystal's aren't.", "Coordinates of k are in the reciprocal axes of the conventional cell.", "The remaining notes are on the crystal's structure and ground state.", "r²SCAN binds trivalent Yb too weakly, by about 0.6 eV for each Yb atom beyond its usual error, and divalent YbCl₂ by 0.4, in our tests against measurement.", "r²SCAN puts ytterbium's filled 4f states too high, so the real gap may be much wider than r²SCAN's.", "With spin–orbit coupling a gap in r²SCAN is usually too narrow, so it needn't be nearer the real one than the gap without.", "The magnetic orders were compared without spin–orbit coupling, which is strong on Re, and can change which is lowest.", "r²SCAN can choose the wrong magnetic order, or give one to a crystal that really has none."], "caution": "Some of these results are doubtful; see the notes after them.", "structure": {"cell": {"a": 5.741, "b": 7.708, "c": 5.278}, "sites": [["Yb", "4c", 0.0707, 0.25, 0.472], ["Re", "4a", 0, 0, 0], ["O", "4c", 0.4616, 0.25, 0.6132], ["O", "8d", 0.2, 0.5543, 0.6897]], "relaxed_in": "r²SCAN", "starting_structure": "a calculated one from the Open Quantum Materials Database"}, "values": {"electron_mass_mₑ": 1.6, "electron_masses_by_direction_mₑ": {"along c": 0.98, "along a": 1.9, "along b": 3.3}, "electron_density_of_states_mass_mₑ": 1.7, "effective_density_of_conduction_states_at_300_K_per_cm3": 5.7e+19, "conduction_bottom_at": "zone-boundary point k = (0, 0.5, 0.5)", "distance_to_the_next_conduction_band_of_its_spin_eV": 0.12, "hole_mass_mₑ": "over 50", "hole_masses_by_direction_mₑ": {"along c": "over 50", "along a": "over 50", "along b": "over 50"}, "hole_density_of_states_mass_mₑ": 40, "effective_density_of_valence_states_at_300_K_per_cm3": 6.4e+21, "valence_top_at": "near k = (0, 0.08, 0.29)", "distance_to_the_next_valence_band_of_its_spin_eV": 0.0}, "ground_state": {"method": "r²SCAN", "program": "dft", "energy_above_hull_meV_per_atom": 207, "magnetic_order": "antiferromagnetic"}, "notes_on_the_results": {"notes": ["Spin–orbit coupling, which is left out, takes much of r²SCAN's gap, so the real masses may be far from these, and even several times lighter.", "The valence band comes within 0.02 eV of its top at the zone-boundary point k = (0, 0.5, 0.5) too.", "Holes, whose edge lies at a point near k = (0, 0.08, 0.29): 74 mₑ along c, 91 along a and 98 along b, with a harmonic mean of 86. Their band comes within 0.02 eV of that edge at the zone-boundary point k = (0, 0.5, 0.5), where the gap counts as direct. Their density-of-states mass, with all bands and valleys, is 40.1 mₑ. At the edge's own wavevector, the next band of its spin lies 0.05 eV lower. Among the states within 0.1 eV of the edge, that vertical distance falls to zero.", "HSE06 puts the conduction bottom near k = (0.24, 0, 0.25), so the electrons' masses may differ from these.", "The gap of these bands, 0.23 eV, is well under HSE06's, 1.18, but HSE06 can overstate the gaps of such compounds, so either may be the nearer.", "The real crystal may be a metal, without these band edges."]}, "run_times": {"this_property": ["r²SCAN single point with band energies, 6 runs (20 atoms, 180 k-points, spin-polarised): from 29 s (bands at 1 k-point) to 92 s (bands at 320 k-points) on 16 vCPUs (Intel Xeon), summing to 6.3 min.", "BoltzTraP2, band interpolation and Boltzmann transport (20 atoms, 64 bands, 589 irreducible k-points): 28 s on 4 vCPUs (Intel Xeon).", "Together these used 1.7 vCPU-hours."]}}